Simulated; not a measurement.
{"formula": "Ce4CBr2Cl3", "space_group": "C2/m", "property": "band gap", "method": {"name": "HSE06, without phonons or spin–orbit coupling", "program": "dft", "known_error": "In our tests HSE06 left no gap in two magnets that are measured to have one of about 1 eV or more."}, "notes": ["The calculation keeps the crystal's symmetry, so it could miss a gap that needs orbitals or charges to order, or atoms to pair.", "The remaining notes are on the crystal's structure and ground state.", "r²SCAN+U can choose the wrong magnetic order, or give one to a crystal that really has none."], "caution": "The crystal's structure or ground state is in some doubt; see the notes after the results.", "structure": {"cell": {"a": 18.254, "b": 3.909, "c": 8.172, "beta": 104.63}, "sites": [["Ce", "4i", 0.1448, 0, 0.0852], ["Ce", "4i", 0.5003, 0, 0.7841], ["C", "2a", 0, 0, 0], ["Br", "4i", 0.3285, 0, 0.1826], ["Cl", "2c", 0, 0, 0.5], ["Cl", "4i", 0.3393, 0, 0.6524]], "relaxed_in": "r²SCAN+U (U = 1 eV on Ce)", "starting_structure": "a calculated one from the Open Quantum Materials Database"}, "values": {"band_gap_eV": 0.0, "sizes_of_the_largest_moments_within_atomic_spheres_μB": {"Ce": 1.02}}, "ground_state": {"method": "r²SCAN+U", "program": "dft", "energy_above_hull_meV_per_atom": 0, "band_gap_eV": 0.0, "magnetic_order": "ferrimagnetic", "kind_of_order_is_decided_in_this_method": false}, "notes_on_the_results": {"notes": ["It isn't counted as a half-metal in HSE06: the majority spin has a gap of 0.06 eV, but the Fermi level lies at or beyond its lower edge.", "The remaining notes are on the crystal's structure and ground state.", "The lowest calculated mixture of competing phases rests on the fitted energy of Ce, with which that metal's compounds are usually off by 0.1 eV for each of its atoms, and seldom by over 0.3. Alloys and other metal-rich compounds of Ce are left out in r²SCAN+U, and one of them might lower the mixture.", "The magnetic order is undecided, since the lowest states are too close to rank with confidence.", "The crystal comes out as a metal with its U, which suits insulators: a U favours moments, and an order of charges or orbitals that would open a gap can be missed."]}, "run_times": {"this_property": ["HSE06 single point with band energies (10 atoms, 80 k-points, bands at 7 k-points, spin-polarised): 63 min on 16 vCPUs (Intel Xeon).", "PBEsol+U single point, 2 runs (10 atoms, 10 k-points, spin-polarised): 2.8 to 4.3 min each on 4 vCPUs (Intel Xeon).", "PBEsol+U search for the lowest filling of the orbitals (10 atoms, 10 k-points, spin-polarised, light settings): 3.3 min on 4 vCPUs (Intel Xeon).", "HSE06 single point with band energies, with its SCF unconverged, 2 runs (10 atoms, 80 k-points, bands at 7 k-points, spin-polarised): 5.2 to 7.2 min each on 32 vCPUs (Intel Xeon).", "Together these used 24 vCPU-hours."]}}